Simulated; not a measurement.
{"formula": "NiAsS", "space_group": "Pmn2_1", "property": "electric field gradients and quadrupole couplings", "method": {"name": "r²SCAN", "program": "our DFT code", "known_error": "In our tests on 74 crystals, none a known magnet or with a U, 83 quadrupole couplings lay typically 10% from the measured ones, but small ones can be far off, and in four salts with nearly degenerate d orbitals Fe's Mössbauer splittings were mostly 1.6 to 3 times too large."}, "notes": ["The gradients are for atoms at rest. Vzz is the tensor's principal value of largest size. A coupling is the size of eQVzz/h, for the isotope's tabulated quadrupole moment Q (Stone, IAEA, INDC(NDS)-0833, 2021).", "The gradient at Ni is less sure than the known error says. In our repeats of gradients over 0.3 × 10²¹ V/m² that passed our other checks, our DFT code's and VASP's sizes differed by over a quarter at 17 of 48 sites of Ni and 12 of 44 of Ir, against 4% of all others.", "The gradients are those of the magnetic state, whose order, uneven filling of the orbitals or slight distortion can give a site a gradient or an asymmetry that the structure's symmetry forbids. Where it makes a site's atoms differ, the largest is given. An NQR line leaves out the hyperfine field of that order, which would split it.", "The remaining notes are on the crystal's structure and ground state.", "r²SCAN can give a metal moments that are too large, or that the real one lacks, and can choose the wrong order."], "caution": "Some of these results are doubtful; see the notes after them.", "structure": {"cell": {"a": 3.556, "b": 4.699, "c": 5.663}, "sites": [["Ni", "2a", 0, 0.2404, 0], ["As", "2a", 0, 0.4527, 0.3803], ["S", "2a", 0, 0.0577, 0.6228]], "relaxed_in": "r²SCAN", "starting_structure": "a calculated one from the Alexandria database"}, "values": {"sites": {"Ni": {"Vzz_1e21_V_per_m2": 1.65, "asymmetry": 0.54, "isotope": "61Ni", "quadrupole_coupling_size_MHz": 6.45, "highest_NQR_line_MHz": 3.38}, "As": {"Vzz_1e21_V_per_m2": 19.4, "asymmetry": 0.13, "Vzz_axis": "towards a neighbouring S", "isotope": "75As", "quadrupole_coupling_size_MHz": 146, "highest_NQR_line_MHz": 73.2}, "S": {"Vzz_1e21_V_per_m2": 8.32, "asymmetry": 0.67, "isotope": "33S", "quadrupole_coupling_size_MHz": 14.0, "highest_NQR_line_MHz": 7.49}}}, "ground_state": {"method": "r²SCAN", "program": "our DFT code", "energy_above_hull_meV_per_atom": 0, "magnetic_order": "ferromagnetic"}, "notes_on_the_results": {"notes": ["Among the atoms of As, Vzz lies along 2 different directions.", "By Löwdin's projections, As's p orbital along the axis of Vzz holds 0.87 electrons, and the two across it 1.22 each on average. These counts move charge from anions to cations, so they compare only between sites with like neighbours, and to about 0.03 electron. In our tests such counts followed large changes of a gradient, but not always those of about 10%.", "At Ni and S, a coarser mesh of k-points may change the gradient by up to a quarter, or by 0.04 × 10²¹ V/m² where it is small."]}, "run_times": {"this_property": ["Our DFT code, r²SCAN single point with electric field gradients, 2 runs (6 atoms, spin-polarised): 68 s (1,920 k-points) and 1.9 min (4,160 k-points) on 16 vCPUs (AMD EPYC).", "Our DFT code, r²SCAN single point (6 atoms, 1,008 k-points, spin-polarised): 61 s on 16 vCPUs (AMD EPYC).", "Together these used 66 vCPU-minutes."]}}